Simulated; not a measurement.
{"formula": "ScZn2", "space_group": "Imma", "property": "plasma frequency and Fermi velocity", "method": {"name": "r²SCAN", "program": "The DFT code and BoltzTraP2 26.3.1", "known_error": "In our tests on 28 metals, its plasma frequencies missed the measured ones by 13% in the median and were mostly too high, most of all in the magnets Fe and FeSn, at 1.7 and 2.6 times the measured."}, "notes": ["BoltzTraP2 interpolated the bands from 832 irreducible k-points. The sums over the Fermi surface are at 300 K, without spin–orbit coupling. The plasma frequency is Drude's, unscreened. All electrons are taken to have one mean free path λ, which isn't calculated. Correlations that make electrons heavier are left out."], "values": {"plasma_frequency_eV": 4.61, "rms_fermi_velocity_1e5_m_per_s": 5.33, "resistivity_times_mean_free_path_1e-16_ohm_m2": 12.9, "lowest_plasma_frequency_eV": 4.03, "highest_plasma_frequency_eV": 4.97, "resistivity_times_mean_free_path_along_best_axis_1e-16_ohm_m2": 11.0, "resistivity_times_mean_free_path_along_worst_axis_1e-16_ohm_m2": 16.2}, "structure": {"cell": {"a": 4.286, "b": 6.484, "c": 7.392}, "sites": [["Sc", "4e", 0, 0.25, 0.0182], ["Zn", "8h", 0, 0.0298, 0.6662]], "relaxed_in": "r²SCAN", "starting_structure": "a calculated one from the Open Quantum Materials Database"}, "ground_state": {"method": "r²SCAN", "program": "dft", "energy_above_hull_meV_per_atom": 0, "magnetic_order": "none"}, "notes_on_the_results": {"notes": ["The plasma frequency is 4.97 eV along b, 4.77 along a and 4.03 along c, with a root mean square of 4.61. On their own k-mesh, these sums have 0.49 states per eV and atom at the Fermi level.", "The resistivity times λ is 11.0 × 10⁻¹⁶ Ω m² along b, 12.5 along a and 16.2 along c, with a harmonic mean of 12.9."]}, "run_times": {"this_property": ["r²SCAN single point with band energies (6 atoms, 500 k-points, bands at 120 k-points): 15 s on 4 vCPUs (Intel Xeon).", "r²SCAN single point with band energies, 4 runs (6 atoms, 500 k-points): from 5 s to 8 s (both of those: bands at 320 k-points) on 16 vCPUs, summing to 28 s.", "BoltzTraP2, band interpolation and Boltzmann transport, 3 runs (6 atoms, 5 bands): from 5 s (120 irreducible k-points) to 8 s (832 irreducible k-points) on 4 vCPUs (AMD EPYC), summing to 19 s.", "Together these used 9.7 vCPU-minutes."]}}